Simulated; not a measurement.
{"series": "Ti_ad in monolayer MoS₂", "what_changes": "the biaxial strain", "about": "These values are gathered from the members' own records, and the series may have further members that aren't given here. A pair of members is compared in the methods that have both. The methods disagree on it if two put it in opposite orders, each by more than any stated margin, and it's otherwise too close to tell if one is within that margin. Signs are counted likewise. A percentage is null where the mean size is within the margin. Agreement between methods doesn't show that they're right.", "quantities": [{"quantity": "the neutral defect's formation energy, with every element from its own phase, in eV", "methods_and_checks": ["Plane-wave DFT, of single defects or pairs in free-standing monolayers, in cells of 72 to 252 sites at Γ, with no spin–orbit coupling. Each charge's lowest shape and spin was searched for, and charged cells are corrected to a lone defect. HSE06, r²SCAN+rVV10 and rev-vdW-DF2 are relaxed on their own lattices. The screened hybrid, whose exact exchange follows the sheet's screening, is a single point on HSE06's structure. X_Y is X on a site of Y, v a vacancy, ad an adatom and i an interstitial. The levels missed their lab check, by about 15% of the gap against 12 that were measured on substrates, and ordered those no better than chance. HSE06's type of doping was right in 24 of 26 cases. No formation energy was checked against a measurement."], "members": [{"member": "-2%", "note": "At the charge 0 the same atoms were 0.8 eV lower as another defect, in HSE06, which isn't counted.", "HSE06": 2.47, "r²SCAN+rVV10": 2.54, "rev-vdW-DF2": 2.72}, {"member": "0%", "note": "At the charge 0 the same atoms were 0.5 eV lower as another defect, in HSE06, which isn't counted.", "HSE06": 2.31, "r²SCAN+rVV10": 2.42, "rev-vdW-DF2": 2.64}, {"member": "+2%", "note": "At the charge 0 the same atoms were 0.4 eV lower as another defect, in HSE06, which isn't counted. ", "HSE06": 1.99, "r²SCAN+rVV10": 2.17, "rev-vdW-DF2": 2.53}, {"member": "+4%", "note": "A carrier spreads over the cell, so this value depends on the cell's size. In r²SCAN+rVV10 it moves by +0.31 eV from Γ to the zone's boundary. At the charge 0 the same atoms were 0.1 eV lower as another defect, in HSE06, which isn't counted. ", "HSE06": 1.4, "r²SCAN+rVV10": 1.72, "rev-vdW-DF2": 2.26}], "agreement": {"margin": 0.1, "all methods": {"on_each_member's_sign": {"agree": 4, "disagree": 0}, "on_each_pair's_order": {"agree": 5, "disagree": 0, "too_close_to_tell": 1}}, "r²SCAN+rVV10 against HSE06": {"on_each_member's_sign": {"agree": 4, "disagree": 0}, "on_each_pair's_order": {"agree": 6, "disagree": 0}, "mean_difference": 0.17, "mean_absolute_difference_as_percent_of_the_mean_size": 8.3, "mean_absolute_difference_in_changes_between_members_as_percent_of_their_mean_size": 23.2}, "rev-vdW-DF2 against HSE06": {"on_each_member's_sign": {"agree": 4, "disagree": 0}, "on_each_pair's_order": {"agree": 5, "disagree": 0, "too_close_to_tell": 1}, "mean_difference": 0.495, "mean_absolute_difference_as_percent_of_the_mean_size": 24.2, "mean_absolute_difference_in_changes_between_members_as_percent_of_their_mean_size": 57.8}}}, {"quantity": "the (+1/0) level, in eV above the middle of each method's own gap", "methods_and_checks": ["Plane-wave DFT, of single defects or pairs in free-standing monolayers, in cells of 72 to 252 sites at Γ, with no spin–orbit coupling. Each charge's lowest shape and spin was searched for, and charged cells are corrected to a lone defect. HSE06, r²SCAN+rVV10 and rev-vdW-DF2 are relaxed on their own lattices. The screened hybrid, whose exact exchange follows the sheet's screening, is a single point on HSE06's structure. X_Y is X on a site of Y, v a vacancy, ad an adatom and i an interstitial. The levels missed their lab check, by about 15% of the gap against 12 that were measured on substrates, and ordered those no better than chance. HSE06's type of doping was right in 24 of 26 cases. No formation energy was checked against a measurement."], "members": [{"member": "-2%", "note": "HSE06's gap is 2.50 eV. At the charge 0 the same atoms were 0.8 eV lower as another defect, in HSE06, which isn't counted.", "HSE06": 0.32, "screened hybrid": 0.26, "r²SCAN+rVV10": 0.17, "rev-vdW-DF2": 0.01}, {"member": "0%", "note": "HSE06's gap is 2.22 eV. At the charge 0 the same atoms were 0.5 eV lower as another defect, in HSE06, which isn't counted.", "HSE06": 0.46, "screened hybrid": 0.4, "r²SCAN+rVV10": 0.3, "rev-vdW-DF2": 0.11}, {"member": "+2%", "note": "HSE06's gap is 1.75 eV. At the charge 0 the same atoms were 0.4 eV lower as another defect, in HSE06, which isn't counted. ", "HSE06": 0.37, "screened hybrid": 0.33, "r²SCAN+rVV10": 0.21, "rev-vdW-DF2": 0.11}, {"member": "+4%", "note": "HSE06's gap is 1.29 eV. A carrier spreads over the cell, so this is a shallow, band-like level whose depth is mostly set by the cell's size, above all in the screened hybrid. In r²SCAN+rVV10 it moves by +0.25 eV from Γ to the zone's boundary. At the charge 0 the same atoms were 0.1 eV lower as another defect, in HSE06, which isn't counted. ", "HSE06": 0.14, "screened hybrid": 0.17, "r²SCAN+rVV10": 0.03, "rev-vdW-DF2": 0.08}], "agreement": {"margin": 0.1, "all methods": {"on_each_member's_sign": {"agree": 2, "disagree": 0, "too_close_to_tell": 2}, "on_each_pair's_order": {"agree": 0, "disagree": 0, "too_close_to_tell": 6}}, "screened hybrid against HSE06": {"on_each_member's_sign": {"agree": 4, "disagree": 0}, "on_each_pair's_order": {"agree": 3, "disagree": 0, "too_close_to_tell": 3}, "mean_difference": -0.0325, "mean_absolute_difference_as_percent_of_the_mean_size": 14.7, "mean_absolute_difference_in_changes_between_members_as_percent_of_their_mean_size": 28.7}, "r²SCAN+rVV10 against HSE06": {"on_each_member's_sign": {"agree": 3, "disagree": 0, "too_close_to_tell": 1}, "on_each_pair's_order": {"agree": 4, "disagree": 0, "too_close_to_tell": 2}, "mean_difference": -0.145, "mean_absolute_difference_as_percent_of_the_mean_size": 45.0, "mean_absolute_difference_in_changes_between_members_as_percent_of_their_mean_size": 15.8}, "rev-vdW-DF2 against HSE06": {"on_each_member's_sign": {"agree": 2, "disagree": 0, "too_close_to_tell": 2}, "on_each_pair's_order": {"agree": 0, "disagree": 0, "too_close_to_tell": 6}, "mean_difference": -0.245, "mean_absolute_difference_as_percent_of_the_mean_size": 76.0, "mean_absolute_difference_in_changes_between_members_as_percent_of_their_mean_size": 91.1}}}, {"quantity": "the (0/-1) level, in eV above the middle of each method's own gap", "methods_and_checks": ["Plane-wave DFT, of single defects or pairs in free-standing monolayers, in cells of 72 to 252 sites at Γ, with no spin–orbit coupling. Each charge's lowest shape and spin was searched for, and charged cells are corrected to a lone defect. HSE06, r²SCAN+rVV10 and rev-vdW-DF2 are relaxed on their own lattices. The screened hybrid, whose exact exchange follows the sheet's screening, is a single point on HSE06's structure. X_Y is X on a site of Y, v a vacancy, ad an adatom and i an interstitial. The levels missed their lab check, by about 15% of the gap against 12 that were measured on substrates, and ordered those no better than chance. HSE06's type of doping was right in 24 of 26 cases. No formation energy was checked against a measurement."], "members": [{"member": "-2%", "note": "HSE06's gap is 2.50 eV. At the charge 0 the same atoms were 0.8 eV lower as another defect, in HSE06, which isn't counted. At the charge -1 the same atoms were 1.6 eV lower as another defect, in r²SCAN+rVV10's rough search, which isn't counted.", "HSE06": 1.24, "screened hybrid": 1.15, "r²SCAN+rVV10": 1.07, "rev-vdW-DF2": 0.97}, {"member": "0%", "note": "HSE06's gap is 2.22 eV. At the charge 0 the same atoms were 0.5 eV lower as another defect, in HSE06, which isn't counted. At the charge -1 the same atoms were 1.3 eV lower as another defect, in r²SCAN+rVV10's rough search, which isn't counted.", "HSE06": 1.37, "screened hybrid": 1.28, "r²SCAN+rVV10": 1.16, "rev-vdW-DF2": 1.06}, {"member": "+2%", "note": "HSE06's gap is 1.75 eV. At the charge -1 the carrier is lower when spread over the cell in HSE06 and r²SCAN+rVV10, where a higher state that holds it is counted. At the charge 0 the same atoms were 0.4 eV lower as another defect, in HSE06, which isn't counted. ", "HSE06": 1.38, "screened hybrid": 1.29, "r²SCAN+rVV10": 1.11, "rev-vdW-DF2": 0.84}, {"member": "+4%", "note": "No such level was found in or near the gap."}], "agreement": {"margin": 0.1, "all methods": {"on_each_member's_sign": {"agree": 3, "disagree": 0}, "on_each_pair's_order": {"agree": 0, "disagree": 1, "too_close_to_tell": 2}}, "screened hybrid against HSE06": {"on_each_member's_sign": {"agree": 3, "disagree": 0}, "on_each_pair's_order": {"agree": 2, "disagree": 0, "too_close_to_tell": 1}, "mean_difference": -0.09, "mean_absolute_difference_as_percent_of_the_mean_size": 6.8, "mean_absolute_difference_in_changes_between_members_as_percent_of_their_mean_size": null}, "r²SCAN+rVV10 against HSE06": {"on_each_member's_sign": {"agree": 3, "disagree": 0}, "on_each_pair's_order": {"agree": 0, "disagree": 0, "too_close_to_tell": 3}, "mean_difference": -0.217, "mean_absolute_difference_as_percent_of_the_mean_size": 16.3, "mean_absolute_difference_in_changes_between_members_as_percent_of_their_mean_size": null}, "rev-vdW-DF2 against HSE06": {"on_each_member's_sign": {"agree": 3, "disagree": 0}, "on_each_pair's_order": {"agree": 0, "disagree": 1, "too_close_to_tell": 2}, "mean_difference": -0.373, "mean_absolute_difference_as_percent_of_the_mean_size": 28.1, "mean_absolute_difference_in_changes_between_members_as_percent_of_their_mean_size": null}}}]}